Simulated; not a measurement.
{"formula": "Sc2Sb", "space_group": "I4/mmm", "property": "magnetic ordering temperature, exchange couplings and magnons", "method": {"name": "r²SCAN linear response, with a classical Monte Carlo", "program": "The DFT code and UppASD 6.0.2"}, "notes": ["The spins are turned slightly, with all the electrons free to relax, and the energy is mapped on E = −Σ J e·e over pairs of unit vectors, so a positive J favours parallel spins.", "The Curie–Weiss temperature is much rougher than an ordering temperature, and can have the wrong sign where couplings compete.", "A coupling's neighbours are the number of such pairs that an atom of its first site has, on average.", "An element's sites are numbered as they come in the structure.", "The values leave out spin–orbit coupling.", "The remaining notes are on the crystal's structure and ground state.", "r²SCAN can give a metal moments that are too large, or that the real one lacks, and can choose the wrong order."], "caution": "Some of these results are doubtful; see the notes after them.", "values": {"curie_temperature_K": 259, "mean_field_temperature_K": 504, "curie_weiss_temperature_K": 471, "model_keeps_the_order": true, "magnon_bandwidth_meV": 985, "spin_wave_stiffness_meV_Å2": 405, "exchange_stiffness_pJ_per_m": 3.2, "mean_spins_with_what_they_induce_μB": {"Sc1": 0.83, "Sc2": 0.55}, "chief_couplings": [{"pair": "Sc1–Sc1", "distance_Å": 2.99, "neighbours": 4, "J_meV": 40.2}, {"pair": "Sc1–Sc1", "distance_Å": 4.23, "neighbours": 2, "J_meV": -29.1}, {"pair": "Sc1–Sc1", "distance_Å": 4.23, "neighbours": 2, "J_meV": 3.3}, {"pair": "Sc1–Sc2", "distance_Å": 3.46, "neighbours": 4, "J_meV": 5.2}, {"pair": "Sc1–Sc2", "distance_Å": 5.47, "neighbours": 8, "J_meV": 2.7}, {"pair": "Sc1–Sc2", "distance_Å": 5.53, "neighbours": 4, "J_meV": 4.7}, {"pair": "Sc2–Sc2", "distance_Å": 3.82, "neighbours": 4, "J_meV": 9.5}, {"pair": "Sc2–Sc2", "distance_Å": 5.48, "neighbours": 1, "J_meV": 4.1}]}, "structure": {"cell": {"a": 4.232, "c": 15.702}, "sites": [["Sc", "4c", 0, 0.5, 0], ["Sc", "4e", 0, 0, 0.1744], ["Sb", "4e", 0, 0, 0.3615]], "relaxed_in": "r²SCAN", "starting_structure": "a calculated one from the Alexandria database"}, "ground_state": {"method": "r²SCAN", "program": "dft", "energy_above_hull_meV_per_atom": 33, "magnetic_order": "ferromagnetic"}, "notes_on_the_results": {"notes": ["In this calculation it is a metal. The moment on Sb (0.14 μB) counts as induced, and not as a spin. Induced moments are by Hirshfeld's partitioning.", "All of one atom's couplings add up to: Sc1 +149, Sc2 +67.8 meV. The model fades them out between 12 and 24 Å, and each sum is of the faded ones, though the chief couplings are given whole.", "In the model this order is stable against every small turn, so no spiral, canting or other order lies lower.", "Moments this small change their size as they turn, which the model leaves out, so the temperatures may be wrong by a factor of two or more. Couplings that oppose this order cancel 51% of those that favour it. The Monte Carlo's figure is sensitive to errors in that share.", "The magnons are from linear spin-wave theory without anisotropy. Their stiffness is the geometric mean of three principal values that run from 350 to 550 meV Å². The higher magnons would be broadened by the electrons' spin flips. The model holds these small moments at a fixed size, so its magnons may be far off.", "The response is on a k-mesh of 864 points, with a smearing of 0.1 eV.", "A metal's distant couplings converge slowly. In our test on 142 metals of up to 16 atoms, by the force theorem, a k-mesh 1.5 times as fine, with the couplings faded out by 36 Å, changed the mean-field temperature by a median 1%. It changed those stiffnesses and magnon speeds that we would give as values by a median 3%, and one in ten by over 14%, and it reversed the order's stability against small turns in 9 of the metals.", "The remaining notes are on the crystal's structure and ground state.", "The crystal lies 33 meV per atom above another structure of this formula, a measured one (COD 8100587) in space group P4/nmm."]}, "run_times": {"this_property": ["r²SCAN single point (6 atoms, 100 k-points, spin-polarised, light settings): 13 s on 4 vCPUs (Intel Xeon).", "r²SCAN single point with exchange couplings (6 atoms, 864 k-points, spin-polarised): 9.7 min on 8 vCPUs (Intel Xeon).", "UppASD, classical Heisenberg Monte Carlo temperature scan with the model's ground state and spin waves (4 spins and 3,303 couplings per cell, supercells of some thousands of spins): 5.6 min on 4 vCPUs (Intel Xeon).", "Together these used 1.7 vCPU-hours."]}}